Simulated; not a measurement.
{"formula": "FeSb3(PO4)4", "space_group": "Pm", "property": "effective masses", "method": {"name": "r²SCAN+U without spin–orbit coupling or phonons, as the bare bands' conductivity masses, averaged over each edge's carriers at 300 K", "program": "The DFT code and BoltzTraP2 26.3.1"}, "notes": ["A carrier's mass is the harmonic mean over directions.", "The distance to the next band is the least at one k-point, among the states within 0.1 eV of the edge.", "Spin–orbit coupling on its heavy atoms can change the masses markedly.", "The moments are held in their order, which a real crystal may have lost at 300 K. Another order, even of nearly the same energy, can halve or double a heavy mass.", "Values are capped at 50 mₑ. A heavier mass is only rough, and the interpolation's noise can make it far too light.", "These masses can depend strongly on the U, and with the same U two codes differed by a quarter in one of our tests. Real carriers in such a crystal may hop as small polarons, which are left out.", "The remaining notes are on the crystal's structure and ground state.", "In our tests on oxides, the gap in r²SCAN with a U missed measured ones by 0.5 eV on average, and was about as often too wide as too narrow.", "r²SCAN+U can choose the wrong magnetic order, or give one to a crystal that really has none."], "caution": "Some of these results are doubtful; see the notes after them.", "values": {"electron_mass_mₑ": "over 50", "electron_masses_by_direction_mₑ": {"along b": "over 50", "at 6° from a": "over 50", "at 6° from the normal to the ab plane": "over 50"}, "electron_density_of_states_mass_mₑ": 23, "effective_density_of_conduction_states_at_300_K_per_cm3": 2.8e+21, "distance_to_the_next_conduction_band_of_its_spin_eV": 0.03, "hole_mass_mₑ": 1.5, "hole_masses_by_direction_mₑ": {"along b": 0.58, "at 2° from a": 4.1, "at 2° from the normal to the ab plane": 44}, "hole_density_of_states_mass_mₑ": 3.2, "effective_density_of_valence_states_at_300_K_per_cm3": 1.5e+20, "distance_to_the_next_valence_band_of_its_spin_eV": 0.44}, "structure": {"cell": {"a": 4.98, "b": 6.547, "c": 9.931, "beta": 96.98}, "sites": [["Fe", "1a", 0.2175, 0, -0.016], ["Sb", "1a", 0.2869, 0, 0.4296], ["Sb", "1b", 0.7923, 0.5, 0.0955], ["Sb", "1b", 0.8832, 0.5, 0.5804], ["P", "1a", 0.8098, 0, 0.1634], ["P", "1a", 0.8918, 0, 0.6725], ["P", "1b", 0.2288, 0.5, 0.885], ["P", "1b", 0.2853, 0.5, 0.3599], ["O", "1a", 0.1636, 0, 0.6091], ["O", "1a", 0.5024, 0, 0.1404], ["O", "1a", 0.9006, 0, 0.3168], ["O", "1a", 0.9753, 0, 0.8258], ["O", "1b", 0.2202, 0.5, 0.7293], ["O", "1b", 0.1708, 0.5, 0.2103], ["O", "1b", 0.5893, 0.5, 0.3687], ["O", "1b", 0.9269, 0.5, 0.9149], ["O", "2c", 0.3673, 0.3041, 0.9456], ["O", "2c", 0.1703, 0.3198, 0.4392], ["O", "2c", 0.7274, 0.1895, 0.626], ["O", "2c", 0.9382, 0.1785, 0.0911]], "relaxed_in": "r²SCAN+U (U = 2.5 eV on Fe)", "starting_structure": "a calculated one from the Materials Project"}, "ground_state": {"method": "r²SCAN+U", "program": "dft", "energy_above_hull_meV_per_atom": 73, "magnetic_order": "antiferromagnetic"}, "notes_on_the_results": {"notes": ["Electrons: 310 mₑ along b, 1000 at 6° from a and 1700 at 6° from the normal to the ab plane, with a harmonic mean of 630. Their density-of-states mass, with all bands and valleys, is 23.3 mₑ. At the edge's own wavevector, the next band of its spin lies 0.05 eV higher. Among the states within 0.1 eV of the edge, that vertical distance falls to about 0.03 eV.", "The gap of these bands, 1.05 eV, is well under HSE06's, 1.90, but HSE06 can overstate the gaps of such compounds, so either may be the nearer.", "The magnetic cell is twice as large as the crystal's primitive cell. That folds the bands, so the next band can be the same one, brought from another wavevector.", "The remaining notes are on the crystal's structure and ground state.", "The crystal's relaxation moved far from the starting structure."], "on_the_method": {"known_error": "We have no test on magnets or on bands as narrow as its electrons', whose masses depend strongly on the functional and the U, and whose real carriers often hop as small polarons."}}, "run_times": {"this_property": ["r²SCAN+U single point with band energies, 6 runs (48 atoms, 60 k-points, spin-polarised): from 26 s (bands at 2 k-points) to 6.0 min (bands at 320 k-points) on 16 vCPUs (AMD EPYC), summing to 19 min.", "BoltzTraP2, band interpolation and Boltzmann transport (48 atoms, 12 bands, 482 irreducible k-points): 5 s on 4 vCPUs (AMD EPYC).", "Together these used 5.0 vCPU-hours."]}}